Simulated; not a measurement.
{"formula": "Au6Zn12Ga", "space_group": "R-3", "property": "Bader charges", "method": {"name": "r²SCAN, with Bader's analysis of the density", "program": "our DFT code", "known_error": "In our tests on over 100 crystals, our DFT code's and VASP's mean charges of an element differed by 0.01 e in the median, and by about 0.3 e at most, in perchlorates, where our DFT code's match a calculation with all the electrons."}, "notes": ["Sites are numbered by element in the order of the structure's list, and are given only where an element's atoms differ by 0.05 e or more.", "A Bader charge is not an oxidation state: in a salt it's usually smaller, and in an alloy it also counts how the atoms share the space.", "Our own script averages the atoms' charges, and gives any maximum of the density on a bond between two like atoms of a non-metal or metalloid to those atoms.", "Electrons between the atoms, as in an electride, count as an atom's unless the density has a maximum there.", "The values leave out spin–orbit coupling."], "structure": {"cell": {"a": 9.237, "c": 12.34}, "sites": [["Au", "18f", 0.024, 0.4262, 0.7223], ["Zn", "18f", 0.0603, 0.8361, 0.4165], ["Zn", "18f", 0.075, 0.1836, 0.7882], ["Ga", "3a", 0, 0, 0]], "relaxed_in": "r²SCAN", "starting_structure": "a calculated one from the Alexandria database"}, "values": {"mean_charges_e": {"Au": -0.82, "Zn": 0.37, "Ga": 0.54}, "charges_of_unlike_sites_e": {"Zn1": 0.44, "Zn2": 0.29}, "mean_basin_volumes_Å3": {"Au": 21.1, "Zn": 13.7, "Ga": 13.3}}, "ground_state": {"method": "r²SCAN", "program": "our DFT code", "energy_above_hull_meV_per_atom": 47, "magnetic_order": "none"}, "run_times": {"this_property": ["Our DFT code, r²SCAN single point with Bader charges (19 atoms, 324 k-points): 28 s on 16 vCPUs (Intel Xeon)."]}}